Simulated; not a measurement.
{"formula": "Ag3TaSe4", "space_group": "P-43m", "property": "Raman spectrum", "method": {"name": "harmonic modes at Γ, from force constants by displacements in r²SCAN+rVV10, and Born charges and Raman tensors by perturbation theory in r²SCAN, with Placzek's formula for a powder's areas at 532 nm and 300 K, off resonance", "program": "The DFT code, with our own scripts for the modes, their symmetries and their areas", "known_error": "In our tests on 40 insulators, half of 110 measured Raman lines were met within 1.4%, and nine in ten within 7%; the line of largest area was the one that is measured strongest in 8 of 10 crystals (whose spectra we took from memory), and no efficiency was set against a measured one."}, "notes": ["Strongest means of largest area. Widths aren't calculated, and a narrow line may stand taller.", "Only a few kinds of bond are examined in naming a mode's motion, so it may also stretch others.", "Stability away from Γ wasn't calculated.", "The values leave out spin–orbit coupling.", "The remaining notes are on the crystal's structure and ground state.", "r²SCAN+rVV10 puts Cu's and Ag's filled d levels too high, so such a compound's gap is typically 0.6 to 1.1 eV too narrow, and can close."], "caution": "Some of these results are doubtful; see the notes after them.", "values": {"lines_allowed_by_symmetry": 6, "strongest_line_cm-1": 173, "strongest_line_percent_of_area": 43, "strongest_line_efficiency_1e-9_per_cm_per_sr": 1200, "total_efficiency_1e-9_per_cm_per_sr": 2700, "lines": [{"frequency_cm-1": 99, "symmetry": "T2", "area_percent_of_strongest": 19, "kinetic_energy_and_motion": "Ag 40%, Se 33%, Ta 28%"}, {"frequency_cm-1": 102, "symmetry": "T2", "area_percent_of_strongest": 31, "kinetic_energy_and_motion": "Ag 88%"}, {"frequency_cm-1": 173, "symmetry": "E", "area_percent_of_strongest": 100, "kinetic_energy_and_motion": "Se 100%; stretches Ag–Se"}, {"frequency_cm-1": 182, "symmetry": "T2", "area_percent_of_strongest": "<1", "kinetic_energy_and_motion": "Se 69%, Ag 29%; stretches Ag–Se"}, {"frequency_cm-1": 231, "symmetry": "A1", "area_percent_of_strongest": 79, "kinetic_energy_and_motion": "Se 100%; stretches Ta–Se"}, {"frequency_cm-1": 250, "symmetry": "T2", "area_percent_of_strongest": "<1", "kinetic_energy_and_motion": "Se 58%, Ta 38%; stretches Ta–Se"}], "optical_modes_by_where_symmetry_allows_them": {"Raman": "A1 + E", "Raman and infrared": "4T2", "neither Raman nor infrared": "2T1"}, "mean_electronic_permittivity": 5.17}, "structure": {"cell": {"a": 6.152}, "sites": [["Ag", "3c", 0, 0.5, 0.5], ["Ta", "1b", 0.5, 0.5, 0.5], ["Se", "4e", 0.2679, 0.2679, 0.2679]], "relaxed_in": "r²SCAN+rVV10", "starting_structure": "a calculated one, made by putting other elements into a structure from the Materials Project or the Crystallography Open Database and relaxing it with the learned potential PET-OMat"}, "ground_state": {"method": "r²SCAN+rVV10", "program": "dft", "energy_above_hull_meV_per_atom": 11, "magnetic_order": "none"}, "notes_on_the_results": {"notes": ["The line at 231 cm⁻¹ is 79% as strong as the strongest, so the calculation's error could make them change places.", "With a least direct gap of only 2.29 eV in r²SCAN+rVV10, the Raman strengths are rough, and in our test a gap of 1.2 eV gave ZnO the wrong strongest line. They grow fast as a gap narrows, so any error in the gap shows in them, and a laser of 2.33 eV that is near the real gap, or above it, gives other strengths, by resonance.", "Polar modes are given at their transverse frequencies, with only the Raman area that is scattered within about 15 cm⁻¹ of those. Their longitudinal and oblique waves scatter at other frequencies, up to 255 cm⁻¹, and are left out of the lines, the total and the shares."]}, "run_times": {"this_property": ["r²SCAN+rVV10 finite-difference Γ-point phonons with their ground state (8 atoms, 54 k-points): 17 s on 16 vCPUs (AMD EPYC).", "r²SCAN DFPT permittivity and Born charges with their ground state (8 atoms, 54 k-points, further k-points of its own for the field's response): 26 s on 4 vCPUs (AMD EPYC).", "r²SCAN DFPT Raman tensors and χ⁽²⁾ with their ground state (8 atoms, 4×4×4 k-mesh, further k-points of its own for the field's response): 26 s on 16 vCPUs (AMD EPYC).", "Together these used 13 vCPU-minutes."]}}